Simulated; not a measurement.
{"formula": "CaZn2", "space_group": "Imma", "property": "surface energy and work function", "of": {"face": "(1 0 1)", "termination": "Ca, with 2 Zn at 1.10 Å beneath it as cut"}, "method": {"name": "r²SCAN on a slab", "program": "our DFT code", "known_error": "In our r²SCAN tests, work functions were 0.2 eV too low on average and up to 0.7 (37 faces of 16 crystals), and five elements' mean surface energies within 21% of measurement; compounds' are untested."}, "notes": ["The surface stress is rough: in our test on one face of a metal, it went from 0.8 to 1.9 N/m with the mesh and the thickness.", "The cut breaks 37.6 Ca–Zn (3.09 to 3.33 Å), 9.4 Ca–Ca (3.72 to 3.74 Å) and 6.3 Zn–Zn (2.61 Å) bonds per nm², for the two new faces together.", "The slab is bare and stoichiometric. A learned potential (PET-OMat) chose its cut and starting positions, from which r²SCAN relaxed it. A reconstruction may have been missed, and no other thickness was tried."], "caution": "The crystal's structure or ground state is in some doubt; see the notes after the results.", "structure": {"cell": {"a": 4.536, "b": 7.329, "c": 7.44}, "sites": [["Ca", "4e", 0, 0.25, 0.0516], ["Zn", "8h", 0, 0.0636, 0.6636]], "relaxed_in": "r²SCAN", "starting_structure": "a calculated one from the Materials Project", "slab": {"atoms": 24, "thickness_A": 15.5, "surface_cell": {"a": 5.69, "b": 5.69, "gamma": 99.9}}}, "values": {"surface_energy_J_per_m2": 1.1, "work_function_eV": 2.52, "tensile_surface_stress_averaged_over_directions_N_per_m": 0.4, "outer_atoms_move_out_from_slab_middle_A": {"Ca": -0.21}}, "ground_state": {"method": "r²SCAN", "program": "our DFT code", "energy_above_hull_meV_per_atom": 0, "magnetic_order": "none"}, "notes_on_the_results": {"notes": ["The remaining notes are on the crystal's structure and ground state.", "Only estimates put some other structures of this formula higher, so one may still be lower. They rest on stored DFT results in ABINIT's r²SCAN, shifted by a fit to the scale of our DFT code's r²SCAN. Only the shift depends on structures that a learned potential relaxed."]}, "run_times": {"this_property": ["The learned potential PET-OMat, first guess at the structure, which DFT may not use (6 atoms): 9 s on 4 vCPUs (Intel Xeon).", "The learned potential PET-OMat, screening and relaxations of candidate slabs, 3 runs (at most 112 atoms): from 51 s (1 face) to 2.4 min (12 faces) on 16 vCPUs (AMD EPYC), summing to 4.1 min.", "Our DFT code, r²SCAN relaxation in a fixed cell (18 atoms, 64 k-points, cell with vacuum, 3 steps): 3 s on one H100 GPU.", "Our DFT code, r²SCAN relaxation in a fixed cell, 2 runs (24 atoms, 49 k-points, cell with vacuum): 20 s (3 steps) and 28 s (4 steps) on 16 vCPUs (AMD EPYC).", "Our DFT code, r²SCAN single point (18 atoms, 144 k-points, cell with vacuum): 90 s on 4 vCPUs (Intel Xeon Platinum 8488C).", "Our DFT code, r²SCAN single point, 5 runs: from 14 s (6 atoms, 1,700 k-points) to 44 s (24 atoms, 100 k-points, cell with vacuum) on 16 vCPUs, summing to 2.3 min.", "Together these used 2.0 vCPU-hours and 3 s of an H100.", "These runs were for 3 cuts of its faces together."]}}